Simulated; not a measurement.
{"formula": "GeSiO4", "space_group": "P3_121", "property": "doping limits", "method": {"name": "r²SCAN supercells of the charged native defects, at one k-point, corrected for their size, and set against HSE06's band edges", "program": "VASP 6.6.1, with our DFT code for the band edges and the permittivity, and pydefect 0.10.1 for the correction", "known_error": "Where two crystals' limits differed by 0.75 eV or more, the one with the lower value had reached the higher measured carrier density in 26 of 26 p-type pairs, mostly against three oxides, and 36 of 47 n-type ones, and in wide gaps the limits can be too hopeful by 0.7 eV or more."}, "notes": ["The limits are from vacancies of Ge, Si and O; interstitial Ge, Si and O; the antisites O on Si, O on Ge, Si on O, Ge on O and Ge on Si. Net charges are in brackets, with any spin. With its electrons paired, each is taken at its usual charges, or, if it has none, at growing charges of both signs, up to one that is too great for it, and beyond 4 only as far as its ions' full charges lead. Unpaired electrons are tried where one of those states has a level for them. A listed state needn't be the defect's stable one anywhere in the gap, and at a high charge may include carriers that the host traps beside it. The supercell has 72 atoms, and its images lie 9.9 Å apart. There, at one mean-value k-point, away from Γ, VASP relaxed 105 defect structures with PBEsol, and then, with r²SCAN, each defect's best at each charge that it held. A relaxation stops, often at its first step in the second functional, once it is predicted to gain under 4 meV more in the first or 8 meV in the second, and that gain is counted. One that runs out of steps may have up to 50 meV left. The size correction (after Kumagai and Oba) uses a static permittivity of 5.1 to 5.3 by axis.", "A limit is the Fermi level at which the first of these native defects costs nothing, and says nothing of whether a dopant dissolves or is shallow.", "The remaining notes are on the crystal's structure and ground state.", "The gap in r²SCAN is typically 20 to 30% too narrow, by our tests."], "caution": "Some of these results are doubtful; see the notes after them.", "structure": {"cell": {"a": 4.95, "c": 11.063}, "sites": [["Ge", "3a", 0.4577, 0, "1/3"], ["Si", "3b", 0.4588, 0, "5/6"], ["O", "6c", 0.1063, 0.7015, 0.2791], ["O", "6c", 0.1254, 0.7195, 0.7867]], "relaxed_in": "r²SCAN", "starting_structure": "an ordered model of a disordered alloy, made by putting other elements into a structure from the Materials Project or the Crystallography Open Database and relaxing it with the learned potential PET-OMat"}, "values": {"host_band_gap_eV": 6.5, "p_type_limit_above_valence_band_eV": 0.93, "n_type_limit_below_conduction_band_eV": 0.25, "growth_for_these_limits": "the best for each doping", "are_only_lower_bounds": true}, "ground_state": {"method": "r²SCAN", "program": "our DFT code", "energy_above_hull_meV_per_atom": 41, "magnetic_order": "none"}, "notes_on_the_results": {"notes": ["Aligned by the mean electrostatic potential, HSE06's valence-band top lies 0.86 eV below r²SCAN's, and its conduction-band bottom 0.36 eV above r²SCAN's, whose gap is 5.28 eV with the supercell's settings. The chemical potentials are bounded by the crystal's competing phases, calculated in our DFT code with r²SCAN at 0 K, and by O₂ at 1000 K and 1 bar, with free energies from CODATA and the NIST-JANAF tables. Any lower form of its own formula is ignored. These energies put the crystal 41 meV per atom above its competing phases of other formulas, so it is taken as level with them, which narrows the chemical potentials' range or fixes them.", "p-type limit: 0.93 eV, counted from the valence-band top into the gap. With the Fermi level there, the O vacancy (2+) costs nothing. This is with chemical potentials, counted from the elements at 0 K, of −3.25 eV for Ge, −6.86 eV for Si and −1.10 eV for O, in equilibrium with O₂ gas at 1000 K and 1 bar, solid GeO₂ from the Materials Project and solid SiO₂ from the Materials Project.", "In that growth, with the Fermi level at the valence-band top, the formation energies, in the order in which the donors would pin it, are −1.86 eV for the O vacancy (2+), −1.93 eV for Ge on O (4+), −1.12 eV for interstitial Ge (4+), −0.65 eV for interstitial Si (4+), −0.48 eV for interstitial Ge (3+, spin 1/2), −0.14 eV for interstitial Ge (2+), 0.71 eV for Ge on O (3+, spin 1/2), 1.57 eV for Si on O (4+), 3.12 eV for Si on O (6+), 2.94 eV for Si on O (5+, spin 1/2), 1.90 eV for interstitial Si (3+, spin 1/2), 2.94 eV for Si on O (3+, spin 1/2), 2.15 eV for Ge on O (2+), 1.36 eV for the O vacancy (+, spin 1/2), 4.65 eV for Si on O (2+), 3.96 eV for interstitial Ge (+, spin 1/2), 10.07 eV for O on Si (2+), 10.38 eV for O on Ge (2+), 6.45 eV for Ge on O (+, spin 1/2), 7.79 eV for O on Ge (+, spin 1/2), 7.79 eV for Si on O (+, spin 1/2) and 7.92 eV for O on Si (+, spin 1/2). Where a defect costs more at a greater charge, by these energies it never takes that charge with the Fermi level in the gap. For a lower form of O on Ge (2+), a lower form of Si on O (6+) and Ge on O (6+) there is only a rough estimate from PBEsol, by which each would pin the Fermi level later. Around the O vacancy (2+), one Si atom nearby moves 1.4 Å away from the site, and then has 4 O at 1.60 to 1.81 Å.", "n-type limit: 0.25 eV, counted from the conduction-band bottom into the gap. With the Fermi level there, interstitial O (2−) costs nothing. This is with chemical potentials, counted from the elements at 0 K, of 0.00 eV for Ge, −3.61 eV for Si and −2.73 eV for O, in equilibrium with elemental Ge, solid GeO₂ from the Materials Project and solid SiO₂ from the Materials Project.", "In that growth, with the Fermi level at the conduction-band bottom, the formation energies, in the order in which the acceptors would pin it, are −0.49 eV for interstitial O (2−), 1.32 eV for Ge on O (4−), 3.05 eV for Ge on O (5−, spin 1/2), 0.62 eV for Ge on Si (−, spin 1/2), 2.10 eV for Ge on O (3−, spin 1/2), 1.43 eV for Ge on Si (2−), 1.64 eV for Ge on O (2−), 5.30 eV for O on Si (4−), 5.39 eV for Si on O (4−), 6.81 eV for Si on O (5−, spin 1/2), 5.49 eV for Si on O (3−, spin 1/2), 1.89 eV for interstitial O (−, spin 1/2), 6.43 eV for O on Si (3−, spin 1/2), 5.49 eV for Si on O (2−), 3.21 eV for Ge on O (−, spin 1/2), 7.88 eV for O on Si (2−), 6.57 eV for Si on O (−, spin 1/2) and 10.58 eV for O on Si (−, spin 1/2). Where a defect costs more at a greater charge, by these energies it never takes that charge with the Fermi level in the gap. For the Si vacancy (4−), the Ge vacancy (4−), a lower form of O on Si (4−), O on Si (6−), O on Si (5−), O on Ge (2−), O on Ge (4−), O on Ge (6−) and a lower form of Ge on O (3−, spin 1/2) there is only a rough estimate from PBEsol, by which each would pin the Fermi level later. Interstitial O (2−) has 1 Si at 1.72 Å and 2 Ge at 1.99 to 2.05 Å, and one O atom has moved 1.1 Å away from it.", "HSE06 often falls short in a gap this wide. DD-RSH-CAM, a hybrid whose exact exchange follows the crystal's screening in r²SCAN, puts the band edges 9.3 eV apart, by our DFT code and without spin–orbit coupling. In oxides that is often 0.5 eV or more too wide. With its edges in place of HSE06's, the same defects would give a p-type limit of 2.89 eV and an n-type limit of 1.12 eV. That can't be trusted across so large a difference, but the limits from HSE06 are probably too hopeful.", "O on Si (4+), O on Si (3+), O on Ge (4+), O on Ge (3+) and Si on O (7+) are left out, since each doesn't hold that charge here, and takes electrons from the valence band or from distant atoms. Whether a defect holds a charge was tested only in PBEsol or r²SCAN, so a state that is left out might be held with the Fermi level between r²SCAN's band edge and HSE06's. A hole or an electron in a wide orbital that is made of a band's own states is taken to move with that band's edge from r²SCAN to HSE06. The formation energies above include that change, which is 1.73 eV for O on Si (2+), 1.73 eV for O on Ge (2+), 0.72 eV for Ge on Si (2−) and 0.36 eV for Ge on Si (−, spin 1/2).", "A self-trapped electron in the perfect crystal, which isn't counted here, costs nothing with the Fermi level perhaps 0.29 eV below the conduction-band bottom, so by this method it pins the Fermi level there first."]}, "run_times": {"this_property": ["Our DFT code, r²SCAN single point (18 atoms, 50 k-points): 7 s on 4 vCPUs (AMD EPYC).", "Our DFT code, HSE06 single point with band energies (18 atoms, 36 k-points, bands at 1 k-point): 31 s on 16 vCPUs (AMD EPYC).", "Our DFT code, r²SCAN single point with band energies (18 atoms, 108 k-points, bands at 4 k-points): 14 s on 4 vCPUs (AMD EPYC).", "Our DFT code, r²SCAN DFPT Γ-point phonons, permittivity and Born charges with their ground state (18 atoms, 50 k-points, 50-point k-mesh for the density and further k-points of its own for the field's response): 34 s on 16 vCPUs (AMD EPYC).", "pydefect, finite-size charge corrections, 145 runs: 2 to 3 s each on 4 vCPUs, summing to 5.2 min.", "Our DFT code, r²SCAN DFPT permittivity and Born charges with their ground state (18 atoms, 50 k-points, 50-point k-mesh for the density and further k-points of its own for the field's response): 11 s on 16 vCPUs (AMD EPYC).", "Our DFT code, RPA@r²SCAN dielectric matrix at one q-point with its ground state (18 atoms, 4 k-points, 979 empty bands, 150 eV screening cutoff): 12 s on 16 vCPUs (AMD EPYC).", "Our DFT code, DD-RSH-CAM single point (18 atoms, 36 k-points): 27 s on 16 vCPUs (AMD EPYC).", "Our DFT code, DD-RSH-CAM's screened stand-in single point with band energies (18 atoms, 36 k-points, bands at 1 k-point): 49 s on 16 vCPUs (AMD EPYC).", "Its runs, timed or not, include those on the perfect crystal, and any on an element, but not those behind its hull of competing phases."]}}